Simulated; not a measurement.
{"formula": "Ag3BiS3", "space_group": "R-3", "property": "relaxed structure and formation energy", "method": {"name": "r²SCAN", "program": "dft", "known_error": "On compounds other than oxides and halides in our tests, it missed measured formation enthalpies by 0.06 eV per atom and volumes by 1.6% on average. Its competing phases and elements may have used any of our builds. Put on one zero, their energies agreed within 0.13 meV per atom in nine of ten, but about one magnetic run in fifty ended in another state."}, "notes": ["DFT took every step of the relaxation. No distortion of lower symmetry was looked for, except any that an order of spins or orbitals brings, so the crystal may be unstable against one.", "The values with spin–orbit coupling rest on a further run, with no atom moved. All the others leave it out. In our tests on four compounds of Pb, formation energies lay 0.12 eV per atom below measured enthalpies on average without the coupling, and 0.03 below with it.", "The hull is built from a list of measured and predicted phases of these elements, in the same method. Most of those were relaxed by a learned potential and then loosely by DFT, which in a few left the potential's cell as it was.", "In our tests the cohesive energies of 22 transition metals missed by 0.4 eV per atom on average, and a compound carries its elements' errors in proportion.", "Without spin–orbit coupling, which lowers free atoms of Tl, Pb, Bi and Po, the cohesive energy is too high.", "The formation energy is relative to fcc Ag, rhombohedral Bi and orthorhombic S₈.", "r²SCAN puts Cu's and Ag's filled d levels too high, so such a compound's gap is typically 0.6 to 1.1 eV too narrow, and can close.", "With spin–orbit coupling a gap in r²SCAN is usually too narrow, so it needn't be nearer the real one than the gap without."], "caution": "Some of these results are doubtful; see the notes after them.", "values": {"formation_energy_eV_per_atom": -0.179, "energy_above_hull_meV_per_atom": 58, "cohesive_energy_eV_per_atom": 3.0, "band_gap_eV": 1.14, "gap_is_direct": false, "least_direct_gap_eV": 1.21, "density_g_per_cm3": 6.59, "volume_Å3_per_atom": 22.64, "magnetic_order": "none", "formation_energy_with_spin_orbit_eV_per_atom": -0.132, "band_gap_with_spin_orbit_eV": 0.81, "least_direct_gap_with_spin_orbit_eV": 0.89, "dimensions_of_bonding": 3, "is_polar": false, "nearest_neighbours_Å": {"Ag–S": 2.62, "Bi–S": 2.79}, "neighbours": {"Ag": "4 S (1 at 2.62, 2 at 2.66 and 1 at 2.68 Å) and 3 Ag (1 at 2.89 and 2 at 2.99 Å) [AgS₄, with angles of 96 to 118°]", "Bi": "6 S (3 at 2.79 and 3 at 2.89 Å) [BiS₆ octahedron, angles 85 to 94°]", "S": "4 Ag (1 at 2.62, 2 at 2.66 and 1 at 2.68 Å) and 2 Bi at 2.79 and 2.89 Å"}, "shortest_distances_of_other_pairs_Å": {"Ag–Bi": 3.63}, "lowest_mixture_of_other_formulas": [{"formula": "AgBiS2", "space_group": "P3_121", "share_of_atoms": 0.571, "formation_energy_eV_per_atom": -0.32, "structure_is_from": "our own calculations"}, {"formula": "Ag2S", "space_group": "Cmcm", "share_of_atoms": 0.429, "formation_energy_eV_per_atom": -0.125, "structure_is_from": "the Materials Project"}], "energy_above_that_mixture_meV_per_atom": 58, "lower_form_from_a_second_start": {"space_group": "R-3", "cell": {"a": 7.337, "c": 20.169}, "sites": [["Ag", "18f", 0.0066, 0.2351, 0.1132], ["Bi", "6c", 0, 0, 0.3316], ["S", "18f", 0.0091, 0.3903, 0.9154]]}}, "structure": {"cell": {"a": 7.264, "c": 20.811}, "sites": [["Ag", "18f", 0.0117, 0.3076, 0.1267], ["Bi", "6c", 0, 0, 0.3329], ["S", "18f", 0.0093, 0.3648, 0.9223]], "relaxed_in": "r²SCAN", "before_relaxation": {"source": "a calculated one from the Alexandria database", "space_group": "R-3", "cell": {"a": 7.332, "c": 20.778}, "sites": [["Ag", "18f", 0.007, 0.3232, 0.1262], ["Bi", "6c", 0, 0, 0.3333], ["S", "18f", 0.0074, 0.3569, 0.9232]]}}, "notes_on_the_results": {"notes": ["Through its 4 S, Ag shares edges with 3 Ag and 2 Bi, and corners with 6 Ag (Ag–S–Ag 92 to 116°) and 4 Bi. Through its 6 S, Bi shares edges with 6 Ag and 3 Bi, and corners with 12 Ag.", "Started from a learned potential's guess instead, DFT relaxes the crystal into another form, with space group R-3 and 22.39 Å³ per atom, which is 13 meV per atom lower.", "Neighbours in that form: Ag has 4 S at 2.53 to 2.87 Å and 3 Ag (2 at 2.95 and 1 at 3.09 Å) [AgS₄, with angles of 91 to 151°]. Bi has 6 S (3 at 2.78 and 3 at 2.91 Å) [BiS₆ octahedron, angles 84 to 102°]. S has 4 Ag at 2.53 to 2.87 Å and 2 Bi at 2.78 and 2.91 Å. The shortest Ag–Bi distance is 3.68 Å.", "The other values and the later notes are of the crystal, and not of that form.", "Another structure of this formula, one built by analogy with a form of Ag₃SbS₃, in space group P2_1/c, lies 53 meV per atom below the crystal. That structure has a formation energy of −0.232 eV per atom and 22.4 Å³ per atom, and is listed with 28 atoms in its primitive cell. On its own mesh of k-points, that structure's gap is 1.4 eV in r²SCAN.", "No moments survive from a start with parallel spins.", "The band gap is indirect, from a point near k = (0.19, 0, 1.08) to a point near k = (0, 0, 0.95). At their nearest, the two edges' k-points lie 0.19 Å⁻¹ apart. The least direct gap lies at a point near k = (0, 0, 1.01). Here k is in the reciprocal axes of the conventional cell."]}, "run_times": {"relaxation_and_ground_state": ["The learned potential PET-MAD, first guess at the structure, which DFT may not use (14 atoms): 9 s on 4 vCPUs (AMD EPYC).", "r²SCAN single point, 6 runs (14 atoms): from 13 s (25 k-points) to 29 s (128 k-points) on 4 vCPUs (Intel Xeon), summing to 2.2 min.", "r²SCAN relaxation, 2 runs (14 atoms): 13 s (4×4×4 k-mesh, 6 steps) and 15 s (50 k-points, 5 steps) on 16 vCPUs (Intel Xeon).", "r²SCAN relaxation (14 atoms, 25 k-points, 4 steps): 16 s on 4 vCPUs (Intel Xeon).", "r²SCAN single point with band energies (14 atoms, 50 k-points, bands at 52 k-points): 7 s on 16 vCPUs (AMD EPYC).", "r²SCAN single point with band energies (14 atoms, 50 k-points, bands at 31 k-points): 23 s on 4 vCPUs (Intel Xeon).", "r²SCAN+SOC single point with band energies, 2 runs (14 atoms, 25 k-points): 18 s (with a search for the band edges over many further k-points) and 21 s (bands at 12 k-points) on 16 vCPUs (Intel Xeon).", "Together these used 32 vCPU-minutes."]}}